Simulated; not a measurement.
{"fragment": "Ir(PF3)2", "formula": "IrP2F6", "face": "IrAl(110)", "about": "Part of a network of reactions for the thermal atomic layer deposition of IrAl on itself. The slab was cut from the crystal at rev-vdW-DF2's lattice (a = 3.006 Å), and is 6.5 Å thick, with its lowest 50% of atoms held and Al and Ir outermost. In rev-vdW-DF2 it had the lowest surface energy, by only 1 to 3%, of 8 endings of 5 low-index faces that aren't polar, each in its smallest cell, at chemical potentials midway between those of the film's equilibria with its two neighbouring solids. In rev-vdW-DF2's tests of this slab with Cl, CO and an adatom, a finer k-mesh than the energies' moved an energy of adsorption by up to 0.04 eV (2.2%), a wider cell (where the site was the same) by 0.02 eV (1.0%), and more held layers by 0.08 eV (4.1%), where the percentages are of those energies' mean size.", "method": "Plane-wave PAW DFT. rev-vdW-DF2 made the structures and vibrations, from starts that learned potentials proposed, and r²SCAN+rVV10, optB88-vdW and RPBE are single points on those structures. optB88-vdW is close kin to rev-vdW-DF2, so their agreement shows little, and RPBE has no dispersion, so it binds large fragments too weakly. A star marks what is adsorbed. Each fragment is alone in its cell on a clean face, where a film that grows is crowded and rough. Energies are electronic, with no zero-point energy unless they say so. The slab is Al32Ir32, with its lowest 32 atoms held, in a cell of 1.02 nm² by 25 Å, with a dipole correction. Its k-mesh is 2×2 shifted for structures and 3×3 for energies, which are extrapolated from a Gaussian smearing of 0.2 eV. Each energy had a search for lower electronic states. rev-vdW-DF2's also tested for a magnet, and the other methods have spin only where it found one. Free molecules and solids were relaxed in rev-vdW-DF2 too, in cells and meshes of their own, and each method has one cutoff for them and the slab. Atoms count as bonded within 1.22 times the sum of their covalent radii plus 0.1 Å, and hollows of different stacking aren't told apart. Wavenumbers are with the slab held still, so by the reduced mass the stretch of a bond to one of its atoms is too low, by up to about half where that atom is much the lighter.", "search": "The learned potential PET-MAD relaxed 112 starts, which were made by docking it at random sites. It then tried 96 changes to the lowest. Another learned potential relaxed 144 more starts. DFT relaxed 3 of the proposed structures.", "known_errors": ["Against 9 binding energies of H, O and small molecules on Ru, Rh and Ir, derived from measurements, the mean absolute error was 0.33 eV (29% of the mean size) in rev-vdW-DF2, 0.49 (43%) in r²SCAN+rVV10, 0.33 (29%) in optB88-vdW and 0.29 (25%) in RPBE. In rev-vdW-DF2, all of them were too strong. RPBE's error is mostly that of NH₃ and two alkanes, which it binds too weakly or not at all. In rev-vdW-DF2, 7 differences between them of over 0.2 eV (0.61 on average) were 25% off, and 100% had the right sign. So rev-vdW-DF2 missed our pass mark (0.2 eV and 25%, with differences under 50% off and 85% right in sign). Trends between faces are barely tested. No measured case had a halogen, a precursor or a large ligand, or was on Mo or a compound.", "In all 26 whole reactions that were checked against tabulated enthalpies (of metal halides, carbonyls and RuO₄), all four methods put the way from the gaseous precursor to the film too far uphill, by a mean 1.6 to 1.9 eV a molecule (47% to 57% of the mean size). Their spread doesn't show this error, and how it's shared among the steps is unknown.", "A random 75 early fragments were searched again, about three times as hard and from another seed. In rev-vdW-DF2 that found a state over 0.1 eV lower (3% of a mean formation energy) in 6 of them, by at most 0.8 eV. The larger ones among them had had about 50 to 65 starts on PET-MAD, where later ones have 112."], "first_starts_that_became_something_else_on_PET-MAD": {"Ir(PF2)(PF3)* + F*": 42, "Ir(PF)(PF3)* + 2 F*": 5, "Ir(PF2)(PF)* + 3 F*": 4, "Ir(PF2)2* + 2 F*": 4, "others": 3}, "formation_energy_eV": {"reaction": "Ir(solid) + 6 HF(g) + 2 PH3(g) → Ir(PF3)2* + 6 H2(g)", "rev-vdW-DF2": -5.2, "r²SCAN+rVV10": -5.92, "optB88-vdW": -5.59, "RPBE": -3.56, "range": "2.36 eV, 47% of their mean size (0.72 eV without RPBE)", "signs": "agree"}, "in_rev-vdW-DF2": {"bonded": "Ir to 2 Al and 2 Ir", "bonds_to_the_slab_Å": {"Ir1–Al(s)": [2.44, 2.44], "Ir1–Ir(s)": [2.82, 2.82]}, "own_bonds_Å": {"Ir1–P3": 2.2, "F2–P3": 1.58, "P3–F4": 1.58, "P3–F5": 1.58, "Ir1–P7": 2.2, "F6–P7": 1.58, "P7–F8": 1.58, "P7–F9": 1.58}, "bader_charge_e": -0.96, "bader_charges_e": {"Ir1": -1.0, "F2": -0.81, "P3": 2.43, "F4": -0.79, "F5": -0.81, "F6": -0.81, "P7": 2.43, "F8": -0.79, "F9": -0.81}, "work_function_eV": {"clean": 5.22, "with_it": 5.58}, "d_band_centre_of_the_bonded_atoms_when_clean_eV": -1.69, "largest_move_of_a_slab_atom_Å": 0.2, "wavenumbers_cm-1": "28 31 39 39 41 73 75 109 114 188 194 213 219 249 259 337 349 361 363 491 507 791 804 814 814 817 857", "poses_and_their_eV_above_it_on_the_structures_mesh": [["Ir to 2 Al and 2 Ir", 0.0], ["Ir to 2 Al and 2 Ir", 0.26]], "structure_Å": "Ir1 0.00 0.00 1.70; F2 -2.95 0.62 3.06; P3 -1.41 1.00 3.05; F4 -1.18 0.83 4.61; F5 -1.57 2.57 3.06; F6 1.58 -2.57 3.05; P7 1.42 -1.00 3.05; F8 1.18 -0.83 4.61; F9 2.95 -0.61 3.06; Al(s) 0.98 1.39 -0.04; Al(s) -0.98 -1.39 -0.04; Ir(s) -1.72 1.21 -0.18; Ir(s) 1.72 -1.21 -0.18"}, "run_times": ["a search for a fragment's poses with the learned potential PET-MAD (73 atoms): 475 s on 16 vCPUs (AMD EPYC).", "relaxations with a learned potential, and not DFT (73 atoms): 25 s on one shared H100.", "rev-vdW-DF2 relaxation of a slab, 4 runs (64 to 73 atoms): 18 to 250 s each on 16 vCPUs (AMD EPYC, Intel Xeon).", "rev-vdW-DF2 single point on a slab, with a search for lower electronic states, 3 runs (64 to 73 atoms): 13 to 389 s each on 16 vCPUs (AMD EPYC, Intel Xeon).", "r²SCAN+rVV10 single point on a slab, with a search for lower electronic states, 2 runs (64 to 73 atoms): 79 to 242 s each on 16 vCPUs (AMD EPYC, Intel Xeon).", "optB88-vdW single point on a slab, with a search for lower electronic states, 2 runs (64 to 73 atoms): 30 to 46 s each on 16 vCPUs (AMD EPYC).", "RPBE single point on a slab, with a search for lower electronic states, 2 runs (64 to 73 atoms): 19 to 28 s each on 16 vCPUs (AMD EPYC).", "rev-vdW-DF2 force constants of an adsorbate by finite differences in the DFT code, 2 runs (73 atoms): 1,234 to 1,681 s each on 16 vCPUs (Intel Xeon)."]}